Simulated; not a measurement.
{"formula": "Lu(SeO3)F", "space_group": "P2_1/m", "property": "Seebeck coefficient against doping and temperature", "of": {"carriers": "electrons"}, "method": {"name": "Boltzmann equation at a constant relaxation time, on r²SCAN's bands with spin–orbit coupling", "program": "The DFT code and BoltzTraP2 26.3.1", "known_error": "In our only tests with gaps over 1 eV in r²SCAN, on three oxides and TiCoSb, whose gaps reach 2.2 eV, it fell short of all 14 measured coefficients, typically by a third."}, "notes": ["BoltzTraP2 interpolated the bands from 225 k-points that symmetry leaves distinct, and misses further points near the edges by about 1 meV.", "Each mass is that of one parabolic band with as many electrons and the same conductivity or Seebeck coefficient.", "The values without an axis are for grains of all orientations side by side. In so low a symmetry the axes are the conductivity's principal ones, which are found anew at each doping and temperature.", "While one sign of carrier conducts, the coefficient depends on how the relaxation time changes with energy, and not on its length. The second set of values has scattering in proportion to the density of states, which in doped crystals missed measurements by more, nearly always falling short, and sometimes had the wrong sign.", "The highest power factor is sought among the dopings of 10¹⁷ to 10²¹ per cm³ that give the coefficient the carriers' own sign, and leave the Fermi level within 0.5 eV of the gap.", "Doping only moves the Fermi level in the static crystal's bands, which is crude at 10²¹ per cm³. Phonon drag and polarons are left out, and whether the crystal can be so doped or so heated isn't calculated.", "The remaining notes are on the crystal's structure and ground state.", "The gap in r²SCAN is typically 20 to 30% too narrow, by our tests."], "structure": {"cell": {"a": 4.304, "b": 6.89, "c": 6.485, "beta": 95.08}, "sites": [["Lu", "2e", 0.0382, 0.25, 0.129], ["Se", "2e", 0.8181, 0.25, 0.6472], ["O", "2e", 0.0809, 0.25, 0.4732], ["O", "4f", 0.0499, 0.5725, 0.1796], ["F", "2e", 0.5372, 0.25, 0.1368]], "relaxed_in": "r²SCAN", "starting_structure": "a calculated one from the Materials Project"}, "values": {"net_doping_per_cm3": [1e+18, 1e+19, 1e+20, 1e+21], "seebeck_coefficient_microvolt_per_K": {"300 K": [-572, -375, -187, -55], "600 K": [-663, -465, -270, -104], "900 K": [-716, -518, -322, -142]}, "seebeck_coefficient_with_scattering_by_density_of_states_microvolt_per_K": {"300 K": [-522, -326, -145, -25], "600 K": [-609, -411, -218, -55], "900 K": [-658, -460, -264, -86]}, "seebeck_coefficient_by_axis_microvolt_per_K": {"best conducting": {"300 K": [-569, -372, -185, -55], "600 K": [-662, -464, -270, -110], "900 K": [-722, -523, -328, -153]}, "second": {"300 K": [-572, -374, -186, -54], "600 K": [-660, -462, -267, -97], "900 K": [-709, -511, -314, -131]}, "third": {"300 K": [-583, -386, -197, -59], "600 K": [-672, -474, -278, -104], "900 K": [-718, -520, -323, -137]}}, "conductivity_over_relaxation_time_1e18_per_ohm_m_s": {"300 K": [0.017, 0.17, 1.7, 15], "600 K": [0.016, 0.16, 1.6, 14], "900 K": [0.014, 0.14, 1.4, 13]}, "conductivity_over_relaxation_time_by_axis_1e18_per_ohm_m_s": {"best conducting": {"300 K": [0.022, 0.22, 2.2, 19], "600 K": [0.02, 0.2, 2.0, 18], "900 K": [0.019, 0.19, 1.9, 17]}, "second": {"300 K": [0.021, 0.21, 2.1, 18], "600 K": [0.02, 0.2, 1.9, 17], "900 K": [0.018, 0.17, 1.7, 15]}, "third": {"300 K": [0.0073, 0.073, 0.75, 7.6], "600 K": [0.0074, 0.074, 0.75, 7.1], "900 K": [0.007, 0.07, 0.7, 6.4]}}, "fermi_level_above_the_conduction_band_bottom_eV": {"300 K": [-0.11, -0.05, 0.02, 0.18], "600 K": [-0.27, -0.15, -0.02, 0.17], "900 K": [-0.46, -0.28, -0.1, 0.14]}, "conductivity_mass_in_electron_masses": {"300 K": [1.7, 1.7, 1.7, 1.9], "600 K": [1.8, 1.8, 1.8, 2.0], "900 K": [1.9, 1.9, 2.0, 2.2]}, "seebeck_mass_in_electron_masses": {"300 K": [1.8, 1.8, 1.8, 1.9], "600 K": [1.9, 1.9, 1.9, 1.9], "900 K": [1.9, 1.9, 1.9, 1.9]}, "highest_power_factor_over_relaxation_time_1e10_W_per_m_K2_s": {"300 K": 6.2, "600 K": 16, "900 K": 26}, "doping_at_that_power_factor_per_cm3": {"300 K": 2e+20, "600 K": 5e+20, "900 K": 8e+20}, "seebeck_coefficient_at_that_power_factor_microvolt_per_K": {"300 K": -138, "600 K": -144, "900 K": -155}, "gap_of_these_bands_eV": 4.33}, "ground_state": {"method": "r²SCAN", "program": "dft", "energy_above_hull_meV_per_atom": 2, "magnetic_order": "none"}, "notes_on_the_results": {"notes": ["The bands have a gap of 4.33 eV, against a gap of 4.34 eV without spin–orbit coupling.", "Within 0.3 eV of their bottom, the conduction bands have minima at the zone-boundary point k = (0.5, 0, −0.5) (one valley). Here k is in the reciprocal axes of the conventional cell. Valleys with a barrier of under 15 meV between them count as one."]}, "run_times": {"this_property": ["r²SCAN+SOC single point with band energies, 2 runs (12 atoms, 48 k-points): 24 s (bands at 70 k-points) and 66 s (bands at 195 k-points) on 16 vCPUs (Intel Xeon).", "BoltzTraP2, band interpolation and Boltzmann transport (12 atoms, 13 bands, 225 irreducible k-points): 5 s on 4 vCPUs (AMD EPYC).", "BoltzTraP2, band interpolation and search for valleys (12 atoms, 13 bands, 225 irreducible k-points): 2 s on 4 vCPUs (AMD EPYC).", "Together these used 24 vCPU-minutes."]}}